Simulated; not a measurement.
{"formula": "TiAs", "space_group": "P6_3/mmc", "property": "orbital make-up of the electronic states", "method": {"name": "r²SCAN, with Löwdin's projections of the states", "program": "our DFT code", "known_error": "In our tests on 61 crystals, our DFT code and VASP agreed within 0.05 eV on a centre and 1 point on a share nine times in ten, but another choice of orbitals often changes a share by 10 to 60% of itself, and typically moves a centre by 0.1 eV, or by 0.3 for an early metal's d and 0.7 for a metal's p."}, "notes": ["Our DFT code projects the states on free atoms' orbitals, made orthogonal by Löwdin's method, and our own script averages over energy, so counts and shares are approximate.", "A shell's centre is the mean energy of the middle 80% of its filled states, over all its element's atoms, and its marks are the means around their 10% and 90% points. Its count includes its share of the bonds, so a formally empty shell has one too.", "Energies are from the Fermi level, and states are counted down to −17 eV. A shell may have gaps between its marks, so its centre is a mean and needn't be a level. Weight in a distant band can pull a mark far out, and the centre too.", "Densities of states are of both spins, and are converged to about 5%, except beside narrow peaks and in dips. Those at the Fermi level are averaged over about 0.1 eV, so beside a steep edge they take in its tail.", "The rest of the states lies in shells that aren't named, such as most elements' outer s, or in no orbital, as between the atoms. Most metals' empty p shells aren't projected on, so their neighbours' counts and shares take in part of that weight."], "structure": {"cell": {"a": 3.672, "c": 6.039}, "sites": [["Ti", "2a", 0, 0, 0], ["As", "2c", "1/3", "2/3", 0.25]], "relaxed_in": "r²SCAN", "starting_structure": "a calculated one from the Materials Project"}, "values": {"filled_shells": {"Ti 3d": {"electrons_per_atom": 2.9, "centre_eV": -2.44, "lower_mark_eV": -6.4, "upper_mark_eV": -0.3}, "As 4s": {"electrons_per_atom": 1.6, "centre_eV": -11.57, "lower_mark_eV": -12.4, "upper_mark_eV": -10.1}, "As 4p": {"electrons_per_atom": 3.9, "centre_eV": -3.63, "lower_mark_eV": -5.4, "upper_mark_eV": -2.2}}, "states_at_the_fermi_level_per_eV_per_atom": 0.8, "mean_states_per_eV_per_atom_in_ranges_from_the_fermi_level": {"−1.5 to 0 eV": 0.36, "−0.3 to 0 eV": 0.6, "0 to 0.3 eV": 0.84, "0 to 1.5 eV": 1.24}, "shares_at_the_fermi_level_percent": {"Ti 3d": 92, "As 4p": 3, "the rest": 5}, "states_at_the_fermi_level_per_eV_per_atom_of_its_element": {"Ti 3d": 1.47, "As 4s": 0.003, "As 4p": 0.049}}, "ground_state": {"method": "r²SCAN", "program": "our DFT code", "energy_above_hull_meV_per_atom": 7, "magnetic_order": "none"}, "notes_on_the_results": {"notes": ["Within 1.5 eV of the Fermi level the density of states, per eV and atom and averaged over about 0.1 eV, is highest (1.88) at +1.25 eV. Within 1.5 eV of the Fermi level it is lowest (0.14) at −1.45 eV.", "The remaining notes are on the crystal's structure and ground state.", "The crystal lies 7 meV per atom above another structure of this formula, one from the Materials Project in space group P6_3/mmc too but with its atoms arranged differently."]}, "run_times": {"this_property": ["Our DFT code, r²SCAN single point with density of states (4 atoms, 726 k-points, 4,851-point k-mesh for the density of states): 13 s on 4 vCPUs (AMD EPYC)."]}}